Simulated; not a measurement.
{"formula": "La3AgSiSe7", "space_group": "P6_3", "property": "Bader charges", "method": {"name": "r²SCAN, with Bader's analysis of the density", "program": "our DFT code", "known_error": "In our tests on over 100 crystals, our DFT code's and VASP's mean charges of an element differed by 0.01 e in the median, and by about 0.3 e at most, in perchlorates, where our DFT code's match a calculation with all the electrons."}, "notes": ["Sites are numbered by element in the order of the structure's list, and are given only where an element's atoms differ by 0.05 e or more.", "A Bader charge is not an oxidation state: in a salt it's usually smaller, and in an alloy it also counts how the atoms share the space.", "Our own script averages the atoms' charges, and gives any maximum of the density on a bond between two like atoms of a non-metal or metalloid to those atoms.", "The remaining notes are on the crystal's structure and ground state.", "r²SCAN puts Cu's and Ag's filled d levels too high, so such a compound's gap is typically 0.6 to 1.1 eV too narrow, and can close."], "caution": "The crystal's structure or ground state is in some doubt; see the notes after the results.", "values": {"mean_charges_e": {"Ag": 0.15, "La": 1.88, "Si": 2.24, "Se": -1.15}, "charges_of_unlike_sites_e": {"Se1": -1.24, "Se2": -1.07, "Se3": -1.19}, "mean_basin_volumes_Å3": {"Ag": 19.5, "La": 22.0, "Si": 7.9, "Se": 31.5}}, "structure": {"cell": {"a": 10.9, "c": 6.103}, "sites": [["Ag", "2a", 0, 0, 0], ["La", "6c", 0.1247, 0.3578, 0.4606], ["Si", "2b", "1/3", "2/3", 0.8696], ["Se", "2b", "1/3", "2/3", 0.2381], ["Se", "6c", 0.0916, 0.266, 0.9745], ["Se", "6c", 0.1125, 0.5884, 0.7249]], "relaxed_in": "r²SCAN", "starting_structure": "a measured one from the Crystallography Open Database"}, "ground_state": {"method": "r²SCAN", "program": "our DFT code", "energy_above_hull_meV_per_atom": 0, "magnetic_order": "none"}, "notes_on_the_results": {"notes": ["The remaining notes are on the crystal's structure and ground state.", "Its volume ends 8% larger than in the measured structure from which it began, which is beyond the usual error."]}, "run_times": {"this_property": ["Our DFT code, r²SCAN single point with Bader charges (24 atoms, 96 k-points): 27 s on 16 vCPUs (AMD EPYC)."]}}